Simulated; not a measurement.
{"formula": "Sr3MoN4", "space_group": "Pbca", "property": "electric field gradients and quadrupole couplings", "method": {"name": "r²SCAN", "program": "dft", "known_error": "In our tests on 74 crystals, 83 quadrupole couplings of various elements lay typically 10% from the measured ones, and within 25% four times in five, though small ones can be far off."}, "notes": ["The gradients are for atoms at rest. Vzz is the tensor's principal value of largest size. A coupling is the size of eQVzz/h, for the isotope's tabulated quadrupole moment Q (Stone, IAEA, INDC(NDS)-0833, 2021). A site's number counts its element's sites in the structure's order.", "The remaining notes are on the crystal's structure and ground state.", "The gap in r²SCAN is typically 20 to 30% too narrow, by our tests."], "caution": "Some of these results are doubtful; see the notes after them.", "values": {"sites": {"Sr1": {"Vzz_1e21_V_per_m2": -5.47, "asymmetry": 0.91, "isotope": "87Sr", "quadrupole_coupling_size_MHz": 40.4, "highest_NQR_line_MHz": 6.25}, "Sr2": {"Vzz_1e21_V_per_m2": -7.6, "asymmetry": 0.81, "isotope": "87Sr", "quadrupole_coupling_size_MHz": 56.0, "highest_NQR_line_MHz": 8.82}, "Sr3": {"Vzz_1e21_V_per_m2": 4.81, "asymmetry": 0.74, "isotope": "87Sr", "quadrupole_coupling_size_MHz": 35.5, "highest_NQR_line_MHz": 5.64}, "Mo": {"Vzz_1e21_V_per_m2": 3.21, "asymmetry": 0.99, "isotope": "95Mo", "quadrupole_coupling_size_MHz": 1.71, "highest_NQR_line_MHz": 0.452}, "N1": {"Vzz_1e21_V_per_m2": 1.74, "asymmetry": 0.31, "Vzz_axis": "at 84° to its shortest bond (to Mo)", "isotope": "14N", "quadrupole_coupling_size_MHz": 0.862, "highest_NQR_line_MHz": 0.712}, "N2": {"Vzz_1e21_V_per_m2": -1.87, "asymmetry": 0.71, "Vzz_axis": "towards a neighbouring Mo", "isotope": "14N", "quadrupole_coupling_size_MHz": 0.922, "highest_NQR_line_MHz": 0.854}, "N3": {"Vzz_1e21_V_per_m2": -1.79, "asymmetry": 0.87, "Vzz_axis": "towards a neighbouring Mo", "isotope": "14N", "quadrupole_coupling_size_MHz": 0.883, "highest_NQR_line_MHz": 0.854}, "N4": {"Vzz_1e21_V_per_m2": -2.12, "asymmetry": 0.59, "Vzz_axis": "towards a neighbouring Mo", "isotope": "14N", "quadrupole_coupling_size_MHz": 1.05, "highest_NQR_line_MHz": 0.942}}}, "structure": {"cell": {"a": 9.725, "b": 11.564, "c": 10.504}, "sites": [["Sr", "8c", 0.0271, 0.1032, 0.1254], ["Sr", "8c", 0.1337, 0.6449, 0.027], ["Sr", "8c", 0.1936, 0.116, 0.7119], ["Mo", "8c", 0.1905, 0.1123, 0.3996], ["N", "8c", 0.0583, 0.0074, 0.3422], ["N", "8c", 0.1115, 0.2237, 0.5033], ["N", "8c", 0.1877, 0.531, 0.5042], ["N", "8c", 0.2149, 0.6783, 0.2633]], "relaxed_in": "r²SCAN", "starting_structure": "a measured one from the Crystallography Open Database"}, "ground_state": {"method": "r²SCAN", "program": "dft", "energy_above_hull_meV_per_atom": 0, "magnetic_order": "none"}, "notes_on_the_results": {"notes": ["By Löwdin's projections, N2's p orbital along the axis of Vzz holds 1.37 electrons, and the two across it 1.38 each on average; N3's p orbital along the axis of Vzz holds 1.38 electrons, and the two across it 1.38 each on average; N4's p orbital along the axis of Vzz holds 1.38 electrons, and the two across it 1.38 each on average. These counts move charge from anions to cations, so they compare only between sites with like neighbours, and to about 0.03 electron. In our tests an imbalance of under 0.2 electron followed the gradient poorly.", "Where the asymmetry is near 1, Vzz's sign and axis say little."]}, "run_times": {"this_property": ["r²SCAN single point with electric field gradients (64 atoms, 36 k-points): 30 s on 16 vCPUs (AMD EPYC).", "r²SCAN single point (64 atoms, 36 k-points): 66 s on 16 vCPUs (AMD EPYC).", "Together these used 26 vCPU-minutes."]}}